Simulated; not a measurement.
{"formula": "ZrCu2Zn", "space_group": "F-43m", "property": "Bader charges", "method": {"name": "r²SCAN, with Bader's analysis of the density", "program": "our DFT code", "known_error": "In our tests on over 100 crystals, our DFT code's and VASP's mean charges of an element differed by 0.01 e in the median, and by about 0.3 e at most, in perchlorates, where our DFT code's match a calculation with all the electrons."}, "notes": ["Sites are numbered by element in the order of the structure's list, and are given only where an element's atoms differ by 0.05 e or more.", "A Bader charge is not an oxidation state: in a salt it's usually smaller, and in an alloy it also counts how the atoms share the space.", "Our own script averages the atoms' charges, and gives any maximum of the density on a bond between two like atoms of a non-metal or metalloid to those atoms.", "Electrons between the atoms, as in an electride, count as an atom's unless the density has a maximum there."], "structure": {"cell": {"a": 6.162}, "sites": [["Zr", "4a", 0, 0, 0], ["Cu", "4b", 0.5, 0.5, 0.5], ["Cu", "4c", 0.25, 0.25, 0.25], ["Zn", "4d", 0.75, 0.75, 0.75]], "relaxed_in": "r²SCAN", "starting_structure": "a calculated one from the Alexandria database"}, "values": {"mean_charges_e": {"Zr": 1.47, "Cu": -0.52, "Zn": -0.43}, "charges_of_unlike_sites_e": {"Cu1": -0.38, "Cu2": -0.65}, "mean_basin_volumes_Å3": {"Zr": 13.8, "Cu": 14.8, "Zn": 15.0}}, "ground_state": {"method": "r²SCAN", "program": "our DFT code", "energy_above_hull_meV_per_atom": 80, "magnetic_order": "none"}, "notes_on_the_results": {"notes": ["The remaining notes are on the crystal's structure and ground state.", "The crystal lies 80 meV per atom above another structure of this formula, a measured one (COD 1524552) in space group Fm-3m."]}, "run_times": {"this_property": ["Our DFT code, r²SCAN single point with Bader charges (4 atoms, 15×15×15 k-mesh): 19 s on 4 vCPUs (Intel Xeon)."]}}